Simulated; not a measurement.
{"formula": "C24H18BrCo2KO8", "space_group": "P-1", "property": "electric field gradients and quadrupole couplings", "method": {"name": "r²SCAN+rVV10", "program": "dft", "known_error": "In our tests on 74 crystals, 83 quadrupole couplings of various elements lay typically 10% from the measured ones, and within 25% four times in five, though small ones can be far off."}, "notes": ["The gradients are for atoms at rest. Vzz is the tensor's principal value of largest size. A coupling is the size of eQVzz/h, for the isotope's tabulated quadrupole moment Q (Stone, IAEA, INDC(NDS)-0833, 2021). A site's number counts its element's sites in the structure's order.", "Our tests had no ²H. Where water or a CH₃, NH₃ or NH₄ group turns, a measured coupling is an average, and can be far smaller.", "The remaining notes are on the crystal's structure and ground state.", "The gap in r²SCAN+rVV10 is typically 20 to 30% too narrow, by our tests."], "caution": "Some of these results are doubtful; see the notes after them.", "structure": {"cell": {"a": 5.896, "b": 7.876, "c": 12.57, "alpha": 77.85, "beta": 80.49, "gamma": 73.7}, "sites": [["K", "1a", 0, 0, 0], ["Co", "2i", 0.177, 0.2967, 0.2863], ["H", "2i", 0.0326, 0.9753, 0.7245], ["H", "2i", 0.0965, 0.6016, 0.8876], ["H", "2i", 0.1503, 0.6171, 0.3513], ["H", "2i", 0.1779, 0.7831, 0.5562], ["H", "2i", 0.2101, 0.2654, 0.5056], ["H", "2i", 0.2377, 0.4306, 0.7109], ["H", "2i", 0.409, 0.8884, 0.6221], ["H", "2i", 0.4561, 0.1884, 0.9264], ["H", "2i", 0.4716, 0.5219, 0.7822], ["C", "2i", 0.0029, 0.1594, 0.4109], ["C", "2i", 0.0142, 0.4442, 0.1549], ["C", "2i", 0.0608, 0.4642, 0.7539], ["C", "2i", 0.0795, 0.0623, 0.322], ["C", "2i", 0.1436, 0.562, 0.2804], ["C", "2i", 0.2075, 0.187, 0.4449], ["C", "2i", 0.2671, 0.4145, 0.1328], ["C", "2i", 0.3331, 0.0298, 0.301], ["C", "2i", 0.3458, 0.4869, 0.2109], ["C", "2i", 0.4105, 0.1075, 0.3769], ["C", "2i", 0.4293, 0.3159, 0.05], ["C", "2i", 0.508, 0.0552, 0.7896], ["O", "2i", 0.2922, 0.0655, 0.7985], ["O", "2i", 0.3232, 0.2566, 0.9884], ["O", "2i", 0.3547, 0.7036, 0.9564], ["O", "2i", 0.3866, 0.8897, 0.1482], ["Br", "1h", 0.5, 0.5, 0.5]], "relaxed_in": "r²SCAN+rVV10", "starting_structure": "a measured one from the Crystallography Open Database"}, "values": {"sites": {"K": {"Vzz_1e21_V_per_m2": -2.05, "asymmetry": 0.86, "isotope": "39K", "quadrupole_coupling_size_MHz": 2.98, "highest_NQR_line_MHz": 1.67}, "Co": {"Vzz_1e21_V_per_m2": 15.2, "asymmetry": 0.12, "isotope": "59Co", "quadrupole_coupling_size_MHz": 154, "highest_NQR_line_MHz": 33.0}, "H1": {"Vzz_1e21_V_per_m2": 2.67, "asymmetry": 0.04, "isotope": "2H", "quadrupole_coupling_size_MHz": 0.185, "highest_NQR_line_MHz": 0.14}, "H2": {"Vzz_1e21_V_per_m2": 2.73, "asymmetry": 0.04, "isotope": "2H", "quadrupole_coupling_size_MHz": 0.189, "highest_NQR_line_MHz": 0.144}, "H3": {"Vzz_1e21_V_per_m2": 2.85, "asymmetry": 0.03, "isotope": "2H", "quadrupole_coupling_size_MHz": 0.197, "highest_NQR_line_MHz": 0.15}, "H4": {"Vzz_1e21_V_per_m2": 2.69, "asymmetry": 0.06, "isotope": "2H", "quadrupole_coupling_size_MHz": 0.186, "highest_NQR_line_MHz": 0.142}, "H5": {"Vzz_1e21_V_per_m2": 2.82, "asymmetry": 0.04, "isotope": "2H", "quadrupole_coupling_size_MHz": 0.195, "highest_NQR_line_MHz": 0.148}, "H6": {"Vzz_1e21_V_per_m2": 2.8, "asymmetry": 0.06, "isotope": "2H", "quadrupole_coupling_size_MHz": 0.194, "highest_NQR_line_MHz": 0.148}, "H7": {"Vzz_1e21_V_per_m2": 3.02, "asymmetry": 0.02, "isotope": "2H", "quadrupole_coupling_size_MHz": 0.209, "highest_NQR_line_MHz": 0.158}, "H8": {"Vzz_1e21_V_per_m2": 0.6, "asymmetry": 0.46, "isotope": "2H", "quadrupole_coupling_size_MHz": 0.041, "highest_NQR_line_MHz": 0.036}, "H9": {"Vzz_1e21_V_per_m2": 3.03, "asymmetry": 0.03, "isotope": "2H", "quadrupole_coupling_size_MHz": 0.209, "highest_NQR_line_MHz": 0.158}, "C1": {"Vzz_1e21_V_per_m2": 3.21, "asymmetry": 0.42}, "C2": {"Vzz_1e21_V_per_m2": 3.22, "asymmetry": 0.43}, "C3": {"Vzz_1e21_V_per_m2": 3.36, "asymmetry": 0.34}, "C4": {"Vzz_1e21_V_per_m2": 3.15, "asymmetry": 0.43}, "C5": {"Vzz_1e21_V_per_m2": 3.41, "asymmetry": 0.32}, "C6": {"Vzz_1e21_V_per_m2": 3.17, "asymmetry": 0.36}, "C7": {"Vzz_1e21_V_per_m2": 2.53, "asymmetry": 0.04}, "C8": {"Vzz_1e21_V_per_m2": 2.8, "asymmetry": 0.13}, "C9": {"Vzz_1e21_V_per_m2": 3.12, "asymmetry": 0.24}, "C10": {"Vzz_1e21_V_per_m2": 3.04, "asymmetry": 0.23}, "C11": {"Vzz_1e21_V_per_m2": 3.4, "asymmetry": 0.5}, "C12": {"Vzz_1e21_V_per_m2": 3.3, "asymmetry": 0.24}, "O1": {"Vzz_1e21_V_per_m2": -14.0, "asymmetry": 0.29, "isotope": "17O", "quadrupole_coupling_size_MHz": 8.68, "highest_NQR_line_MHz": 2.56}, "O2": {"Vzz_1e21_V_per_m2": 11.1, "asymmetry": 0.26, "isotope": "17O", "quadrupole_coupling_size_MHz": 6.85, "highest_NQR_line_MHz": 2.03}, "O3": {"Vzz_1e21_V_per_m2": -14.3, "asymmetry": 0.23, "isotope": "17O", "quadrupole_coupling_size_MHz": 8.85, "highest_NQR_line_MHz": 2.63}, "O4": {"Vzz_1e21_V_per_m2": 10.2, "asymmetry": 0.87, "isotope": "17O", "quadrupole_coupling_size_MHz": 6.34, "highest_NQR_line_MHz": 1.71}, "Br": {"Vzz_1e21_V_per_m2": 3.04, "asymmetry": 0.98, "isotope": "79Br", "quadrupole_coupling_size_MHz": 22.7, "highest_NQR_line_MHz": 13.0}}}, "ground_state": {"method": "r²SCAN+rVV10", "program": "dft", "energy_above_hull_meV_per_atom": 212, "magnetic_order": "none"}, "notes_on_the_results": {"notes": ["By Löwdin's projections, Br's p orbital along the axis of Vzz holds 1.92 electrons, and the two across it 1.92 each on average. These counts move charge from anions to cations, so they compare only between sites with like neighbours, and to about 0.03 electron. In our tests an imbalance of under 0.2 electron followed the gradient poorly.", "Where the asymmetry is near 1, Vzz's sign and axis say little."]}, "run_times": {"this_property": ["r²SCAN+rVV10 single point with electric field gradients (54 atoms, 96 k-points): 33 s on 16 vCPUs (AMD EPYC).", "r²SCAN+rVV10 single point (54 atoms, 96 k-points): 59 s on 16 vCPUs (AMD EPYC).", "Together these used 25 vCPU-minutes."]}}